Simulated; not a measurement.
{"formula": "Nb2VC2", "space_group": "C2/m", "property": "optical response and colour of a metal", "method": {"name": "r²SCAN", "program": "dft", "known_error": "In our tests on 21 metals, its reflectance near 633 nm missed the measured one by 4 percentage points in the median, but by 19 to 28 in copper, TiN and AuAl₂, and in an earlier test by 38 in VN."}, "notes": ["The spectrum is that of independent particles, without local fields or spin–orbit coupling. The free electrons' damping isn't calculated, but taken as 0.1 eV. The transitions between bands are smeared by 0.1 eV, and their lifetimes, which would smooth peaks and dips, are left out.", "A reflectance is a flat surface's at normal incidence, and the colour is that of its mirror reflection in daylight. They and ε are means over polarisations. The film is free-standing and has that mean ε, and the sunlight is AM1.5G. The sphere is far smaller than the wavelength, and a value for a range is a mean over photon energy.", "The lowest plasmon is taken as the first energy at which ε₁ rises through zero with an ε₂ under 2, or under 5 if that zero is sharp. The strongest peak of energy loss can lie far higher. Over 8 eV ε₁ often grazes zero, so the plasmon can be many eV wide, and another zero could have counted. Its energy hasn't been tested against measurement."], "structure": {"cell": {"a": 9.778, "b": 4.514, "c": 6.032, "beta": 113.43}, "sites": [["Nb", "4i", 0.0163, 0, 0.2618], ["Nb", "4i", 0.3282, 0, 0.9068], ["V", "4i", 0.3512, 0, 0.3999], ["C", "4i", 0.1685, 0, 0.0886], ["C", "4i", 0.4968, 0, 0.7409]], "relaxed_in": "r²SCAN", "starting_structure": "a calculated one from the Alexandria database"}, "values": {"unscreened_plasma_energy_of_free_electrons_eV": 3.86, "least_unscreened_plasma_energy_over_polarisations_eV": 3.45, "polarisation_of_plasmon_and_onset": "in the direction in which the crystal conducts best", "lowest_plasmon_eV": 22.83, "interband_onset_eV": null, "reflectance_percent": {"450 nm": 49, "550 nm": 49, "633 nm": 52, "650 nm": 52}, "permittivity_at_633_nm": {"ε1": 3.5, "ε2": 20}, "interband_ε2": {"0.5 eV": 57, "0.75 eV": 38, "1 eV": 35, "1.25 eV": 32, "1.5 eV": 25, "2 eV": 20, "3 eV": 17, "5 eV": 12}, "colour_CIELAB": {"L*": 76, "a*": 2, "b*": 1, "C*": 2}, "sunlight_absorbed_by_an_opaque_piece_percent": 44, "daylight_through_a_10_nm_film_percent": 24, "width_of_hyperbolic_range_eV": 0.0, "absorption_of_a_small_sphere_in_water_um2_per_um3": {"400 to 700 nm": 13, "700 to 1350 nm": 5.1}, "mean_interband_ε2_from_800_to_2500_nm": 36}, "ground_state": {"method": "r²SCAN", "program": "dft", "energy_above_hull_meV_per_atom": 37, "magnetic_order": "none"}, "notes_on_the_results": {"notes": ["The free electrons' plasma energy is 3.86 eV (4.3 at 26° from c, 3.7 at 50° from a and 3.5 along b). The plasmon is given for light polarised in the direction in which the crystal conducts best. That polarisation's ε₁ first rises through zero at 1.67 eV, but with an ε₂ of 19 that is too damped to count as a plasmon. The lowest zero that is sharp, or has little loss, is the plasmon at 22.83 eV.", "For light polarised in the direction in which the crystal conducts best, the ε₂ of the transitions between bands is already over 1 at 0.3 eV, the lowest energy that is looked at, so no onset is given. A clear window, in which it stays under 1 just above the plasmon, is looked for only where the plasmon lies under 5 eV.", "At 633 nm, depending on the polarisation, the reflectance runs from 50 to 54%, a contrast of 4 points.", "The absorption of a small sphere of it in water has no strong, clear peak between 0.5 and 5 eV, but rises to 44 μm² per μm³ by 5 eV. The sphere's plasmon needs ε₁ near −3.5 and a small ε₂.", "From 4.09 eV to 5.83 eV, ε₁ is negative for one polarisation and positive for another, and that is the widest of several such stretches. But to count as hyperbolic it has to be larger in size than ε₂ in both, and no such range is 0.05 eV wide. Within that stretch it comes nearest at 4.35 eV, where ε is −1.7 + 14i perpendicular to the ab plane and 1.6 + 13i along b."]}, "run_times": {"this_property": ["r²SCAN single point with independent-particle optics (10 atoms, 480 k-points, 70 empty bands): 25 min on 4 vCPUs (AMD EPYC)."]}}